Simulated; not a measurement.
{"formula": "AsPO5", "space_group": "C2/c", "property": "band gap under pressure", "method": {"name": "r²SCAN, from cells of slightly less and more volume with the shape and atoms relaxed, at 0 K", "program": "dft", "known_error": "In our tests of r²SCAN on nine mostly stiff crystals without moments, the gap's dE/d ln V was on average 1.0 eV from the measured one and its dE/dP 7 meV per GPa, though a soft crystal's error per GPa can be many times that."}, "notes": ["The remaining notes are on the crystal's structure and ground state.", "The gap in r²SCAN is typically 20 to 30% too narrow, by our tests."], "values": {"gap_slope_with_pressure_meV_per_GPa": 78.7, "gap_slope_with_log_volume_eV": -10.2, "least_direct_gap_slope_with_log_volume_eV": -10.2, "hydrostatic_bulk_modulus_GPa": 129}, "structure": {"cell": {"a": 6.379, "b": 7.843, "c": 6.536, "beta": 114.58}, "sites": [["As", "4a", 0, 0, 0], ["P", "4e", 0, 0.3256, 0.25], ["O", "4e", 0, 0.9145, 0.25], ["O", "8f", 0.1001, 0.2118, 0.1201], ["O", "8f", 0.1912, 0.439, 0.4137]], "relaxed_in": "r²SCAN", "starting_structure": "a calculated one from the Alexandria database"}, "ground_state": {"method": "r²SCAN", "program": "dft", "energy_above_hull_meV_per_atom": 14, "band_gap_eV": 3.56, "magnetic_order": "none"}, "notes_on_the_results": {"notes": ["With 2% less and more volume (steps of 0.02 in ln V), and the shape and atoms relaxed, the pressure changes by +2.67 and −2.50 GPa, which is a bulk modulus of 129 GPa. Each 1% of volume changes a by 0.54%, b by 0.28% and c by 0.30%, and the angles too.", "The r²SCAN gap changes by +200 meV when squeezed and by −207 meV when stretched, so dE/d ln V is −10.17 eV and dE/dP is 78.7 meV per GPa.", "The gap stays direct, so the least direct gap has nearly the same slope.", "The remaining notes are on the crystal's structure and ground state.", "The crystal lies 14 meV per atom above another structure of this formula, a measured one (COD 9012344) in space group P2_12_12_1."]}, "run_times": {"this_property": ["r²SCAN relaxation in a fixed cell, 7 runs (14 atoms, 288 k-points): from 10 s (1 step) to 19 s (5 steps) on 16 vCPUs (AMD EPYC), summing to 1.7 min.", "r²SCAN single point with band energies, 3 runs (14 atoms): from 10 s (63 k-points, bands at 44 k-points) to 14 s (84 k-points, bands at 72 k-points) on 4 vCPUs (AMD EPYC), summing to 36 s.", "Together these used 30 vCPU-minutes."]}}